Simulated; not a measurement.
{"step": "Al(acac)(CH3)2* → Al(CH3)2* + acac*", "abbreviations": {"acac": "acetylacetonate, C5H7O2"}, "face": "Rh(100)", "about": "Part of a network of reactions for the thermal atomic layer deposition of Rh on itself. The slab was cut from the crystal at rev-vdW-DF2's lattice (a = 3.811 Å), and is 7.6 Å thick, with its lowest 60% of atoms held. In rev-vdW-DF2 its surface energy is 14% above that of the lowest face that was tried, (111). In rev-vdW-DF2's tests of this slab with Cl, CO and an adatom, a finer k-mesh than the energies' moved an energy of adsorption by up to 0.01 eV (0.6%), a wider cell (where the site was the same) by 0.007 eV (0.4%), and more held layers by 0.02 eV (1.1%), where the percentages are of those energies' mean size.", "method": "Plane-wave PAW DFT in our DFT code. rev-vdW-DF2 made the structures and vibrations, from starts that learned potentials proposed, and r²SCAN+rVV10, optB88-vdW and RPBE are single points on those structures. optB88-vdW is close kin to rev-vdW-DF2, so their agreement shows little, and RPBE has no dispersion, so it binds large fragments too weakly. A star marks what is adsorbed. Each fragment is alone in its cell on a clean face, where a film that grows is crowded and rough. Energies are electronic, with no zero-point energy unless they say so. The slab is Rh125, with its lowest 75 atoms held, in a cell of 1.82 nm² by 25 Å, with a dipole correction. Its k-mesh is 2×2 shifted for structures and 3×3 shifted for energies, which are extrapolated from a Gaussian smearing of 0.2 eV. Each energy had a search for lower electronic states. rev-vdW-DF2's also tested for a magnet, and the other methods have spin only where it found one. Reactants and products are each at their lowest found, and apart, from runs that aren't among those timed here.", "search": "The learned potential PET-MAD began 64 scans, and refined the lowest. Another learned potential climbed from 32 copies of the lowest tops.", "known_errors": ["Against 9 binding energies of H, O and small molecules on Ru, Rh and Ir, derived from measurements, the mean absolute error was 0.33 eV (29% of the mean size) in rev-vdW-DF2, 0.49 (43%) in r²SCAN+rVV10, 0.33 (29%) in optB88-vdW and 0.29 (25%) in RPBE. In rev-vdW-DF2, all of them were too strong. RPBE's error is mostly that of NH₃ and two alkanes, which it binds too weakly or not at all. In rev-vdW-DF2, 7 differences between them of over 0.2 eV (0.61 on average) were 25% off, and 100% had the right sign. So rev-vdW-DF2 missed our pass mark (0.2 eV and 25%, with differences under 50% off and 85% right in sign). Trends between faces are barely tested. No measured case had a halogen, a precursor or a large ligand, or was on Mo or a compound.", "In all 26 whole reactions that were checked against tabulated enthalpies (of metal halides, carbonyls and RuO₄), all four methods put the way from the gaseous precursor to the film too far uphill, by a mean 1.6 to 1.9 eV a molecule (47% to 57% of the mean size). Their spread doesn't show this error, and how it's shared among the steps is unknown.", "A random 162 steps were searched again on PET-MAD alone, about three times as hard and from another seed. In rev-vdW-DF2 its top was over 0.1 eV lower (about 14% of a typical barrier) in 24, and that much higher in 11. Only 10 of the lower ones were converged saddles that lead to the products, and those were at most 0.5 eV lower.", "As a test of the program alone, VASP made r²SCAN+rVV10 single points on the same structures for 1099 steps of smaller fragments without spin. Its barriers differed from our DFT code's by a mean 0.004 eV (0.6% of their mean size), and by at most 0.03."], "outcome": "Its barrier is unknown, which doesn't show that the step is slow. DFT converged no saddle on the lowest proposed path, and gave no sound estimate of its top.", "reaction_energy_eV": {"rev-vdW-DF2": 0.65, "r²SCAN+rVV10": 0.62, "optB88-vdW": 0.85, "RPBE": 0.61, "range": "0.24 eV, 35% of their mean size (0.23 eV without RPBE)", "signs": "agree"}, "notes": ["Whatever has over nine atoms other than H is in a wider cell than the rest. Each energy is taken against its own cell's clean slab."], "run_times": ["a search for a fragment's poses with the learned potential PET-MAD (148 atoms): 3,028 s on 16 vCPUs (Intel Xeon).", "a search for a step's saddles with the learned potential PET-MAD (148 atoms): 4,914 s on 16 vCPUs (Intel Xeon).", "rev-vdW-DF2 search for a saddle and its ends in our DFT code, with the learned potential PET-MAD choosing the steps (148 atoms): 4,054 s on 16 vCPUs (AMD EPYC).", "rev-vdW-DF2 relaxation of a slab in our DFT code (125 atoms): 209 s on 16 vCPUs (Intel Xeon).", "a run of our DFT code that needed more memory (125 atoms): 912 s on 16 vCPUs (Intel Xeon).", "rev-vdW-DF2 single point on a slab in our DFT code, with a search for lower electronic states (125 atoms): 1,073 s on 32 vCPUs (Intel Xeon).", "r²SCAN+rVV10 single point on a slab in our DFT code, with a search for lower electronic states (125 atoms): 561 s on 16 vCPUs (Intel Xeon).", "optB88-vdW single point on a slab in our DFT code, with a search for lower electronic states (125 atoms): 151 s on 16 vCPUs (AMD EPYC).", "RPBE single point on a slab in our DFT code, with a search for lower electronic states (125 atoms): 285 s on 16 vCPUs (Intel Xeon).", "rev-vdW-DF2 single point on a slab in our DFT code, with a search for lower electronic states (125 atoms): 210 s on 16 vCPUs (Intel Xeon).", "searches for saddles and their ends with a learned potential, and not DFT (148 atoms): 34 s on one shared H100.", "rev-vdW-DF2 relaxation of a held top in our DFT code, with the learned potential PET-MAD choosing the steps (148 atoms): 253 s on 16 vCPUs (Intel Xeon)."]}